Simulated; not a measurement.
{"material": "Pm-3m HoHg(100) on P4/mmm FePt(100)", "family": "joints between two conductors", "design": {"substrate": "FePt", "film": "HoHg", "fit": 1}, "method": "One abrupt interface between two stoichiometric slabs in vacuum, at 0 K, with the film strained to the substrate. Indices are on the axes of each space group's standard setting. Each crystal was relaxed beforehand in r²SCAN+rVV10 in VASP. The learned potential PET-MAD ranked its faces and endings, and with D3 chose the arrangement, and but for magnetic metals and some other magnets set the film's thinning and inner displacements and each slab's far face, which DFT holds as they are. r²SCAN+rVV10 in our DFT code (PAW, 480 eV, dipole correction) relaxed up to 6 Å on each side of the interface, and the same atoms of each slab alone, for up to three pairs of endings. The values are those of the pair with the highest work of separation less the cost of its two cuts, which is the potential's less what the bare slabs gain in DFT.", "check_against_measurements": {"summary": "The works were compared with published values for 30 pairs. The 6 pairs of solid elements, whose values rest on estimated surface energies, were 0.27 J/m² off (root mean square), but the 24 of a metal on a carbide, nitride or boride, mostly measured as liquid drops and then raised by 28% (the median by which the solid metals' calculated surface energies exceed their liquids' measured surface tensions), were 1.3 J/m² too high on average, and their differences hardly beat predicting none (1.15 against 1.26 J/m²). The work functions of 41 faces, nearly all of elements, were 0.31 eV off, and 0.11 eV too low on average. Works between other compounds, and the distance, are unchecked. About a fifth of the library was added after this comparison: most of its magnets, ordered alloys and semimetals, every crystal of over 24 atoms, and those with Pr, Nd or a noble gas.", "properties": {"work of separation": {"bar": "missed, with an error in a change of 1.18 J/m², against a bar of 0.45 and 1.44 for predicting no change", "least_change_taken_as_resolved": "1.45 J/m²"}, "contact potential": {"bar": "missed, with an error in a change of 0.41 eV, against a bar of 0.30 and 0.82 for predicting no change", "least_change_taken_as_resolved": "0.45 eV"}}}, "known_limit": "Where our DFT code holds a lanthanide's 4f shell in the core, it uses pslibrary's PAW files with an added f projector. That projector was set by agreement with VASP, so a repeat in VASP isn't wholly independent.", "warnings": ["The 4f electrons of Ho are held in the core, as for a trivalent atom, by pslibrary's PAW files with an added f projector that was set by agreement with VASP.", "Nothing tests how far the two crystals would react in time, or whether this interface could be grown. Other faces, endings or oxygen contents can give very different values."], "substrate": {"formula": "FePt", "space_group": "P4/mmm", "lattice_lengths_A": [2.727, 2.727, 3.709], "face": "(100)", "cells_in_the_ending": 1, "outer_planes_before_relaxing": "Pt, Fe at 1.4 Å, Pt at 2.7 Å", "on_the_relaxed_bare_face": "each element's outermost atom lies at a depth of 0.0 Å for Pt and 1.2 Å for Fe", "bare_work_function_eV": 4.75}, "film": {"formula": "HoHg", "space_group": "Pm-3m", "lattice_lengths_A": [3.66, 3.66, 3.66], "face": "(100)", "cells_in_the_ending": 1, "outer_planes_before_relaxing": "Ho, Hg at 1.8 Å", "on_the_relaxed_bare_face": "each element's outermost atom lies at a depth of 0.0 Å for Ho and 1.5 Å for Hg", "note": "The lattice lengths are the unstrained crystal's, and the bare levels the strained film's.", "bare_work_function_eV": 3.4}, "fit": "3 cells of HoHg(100) on 4 of FePt(100), with [010] along [001], in 40.5 Å² and 64 atoms; the film is strained by +1.3% and −0.7% in the plane and −0.4% along its normal", "values": {"work_of_separation_J_per_m2": 5.11, "shortest_distance_across_A": 2.7, "contact_potential_eV": -1.34}, "standard_errors": {}, "definitions": {"work_of_separation_J_per_m2": "The energy to part the interface into two relaxed slabs, with the film still strained.", "shortest_distance_across_A": "The shortest distance between an atom of the substrate and one of the film.", "contact_potential_eV": "The film's work function less the substrate's, on the bare faces that join."}, "search": ["the learned potential PET-MAD, with D3's dispersion, relaxed 32 placings of 4 pairs of endings, and has a work of separation of 5.12 J/m² for this one", "FePt ends, before relaxing and in one cell of its face, in Pt, Fe at 1.4 Å, Pt at 2.7 Å", "HoHg ends, before relaxing and in one cell of its face, in Ho, Hg at 1.8 Å", "FePt's (100) is (110) on the fcc-like axes that are often used for it", "the potential has no spin, and was given Cr in place of Fe and Y in place of Ho", "in the search, ferromagnetic FePt kept its bulk's structure throughout"], "other_endings": ["in the same DFT with FePt ending in Fe, Pt at 1.4 Å, Fe at 2.7 Å, which ranks 1.47 J/m² behind: contact potential −0.55 eV and work of separation 3.32 J/m², with a bare work function of 3.96 eV for FePt and Ho–Fe nearest across (its joined cell's furthest atom, of Fe, moved 0.38 Å)"], "bonding": "shortest distance across 2.70 Å (Ho–Pt, the film's atom first); contacts within 1.17 times their covalent radii and 0.7 Å of both atoms' shortest: Ho–Pt 29.7 per nm² at 2.70–3.20 Å, Ho–Fe 7.4 per nm² at 3.06–3.25 Å", "structure": {"cell_A": [[0.0, 3.709, 0.0], [-10.909, 0.0, 0.0], [0.0, 0.0, 40.32]], "symbols": "Fe Pt Fe Pt Fe Pt Fe Pt Fe Pt Fe Pt Fe Pt Fe Pt Fe Pt Fe Pt Fe Pt Fe Pt Fe Pt Fe Pt Fe Pt Fe Pt Fe Pt Fe Pt Fe Pt Fe Pt Hg Ho Hg Ho Hg Ho Hg Ho Hg Ho Hg Ho Hg Ho Hg Ho Hg Ho Hg Ho Hg Ho Hg Ho", "substrate_atoms": 40, "positions_from_the_learned_potential_A": [[-8.18, 0.0, 6.65], [-6.82, 1.85, 8.01], [-8.18, 0.0, 9.37], [-6.82, 1.85, 10.74], [-8.18, 0.0, 12.1], [-6.82, 1.85, 13.46], [-8.18, 0.0, 14.83], [-6.82, 1.85, 16.19], [-8.18, 0.0, 17.56], [-6.82, 1.85, 18.92], [-5.45, 0.0, 6.65], [-4.09, 1.85, 8.01], [-5.45, 0.0, 9.37], [-4.09, 1.85, 10.74], [-5.45, 0.0, 12.1], [-4.09, 1.85, 13.46], [-5.45, 0.0, 14.83], [-4.09, 1.85, 16.19], [-5.45, 0.0, 17.56], [-4.09, 1.85, 18.92], [-2.73, 0.0, 6.65], [-1.36, 1.85, 8.01], [-2.73, 0.0, 9.37], [-1.36, 1.85, 10.74], [-2.73, 0.0, 12.1], [-1.36, 1.85, 13.46], [-2.73, 0.0, 14.83], [-1.36, 1.85, 16.19], [-2.73, 0.0, 17.56], [-1.36, 1.85, 18.92], [0.0, 0.0, 6.65], [-9.55, 1.85, 8.01], [0.0, 0.0, 9.37], [-9.55, 1.85, 10.74], [0.0, 0.0, 12.1], [-9.55, 1.85, 13.46], [0.0, 0.0, 14.83], [-9.55, 1.85, 16.19], [0.0, 0.0, 17.56], [-9.55, 1.85, 18.92], [-4.54, 1.86, 33.67], [-6.35, 0.01, 32.0], [-4.53, 1.87, 30.12], [-6.35, 0.01, 28.25], [-4.53, 1.87, 26.43], [-6.36, 0.01, 24.54], [-4.47, 1.86, 22.77], [-6.21, 3.71, 20.79], [-0.9, 1.86, 33.67], [-2.72, 0.01, 32.0], [-0.89, 1.87, 30.12], [-2.72, 0.01, 28.25], [-0.9, 1.87, 26.43], [-2.72, 0.01, 24.58], [-0.96, 1.86, 22.78], [-2.72, 0.01, 20.69], [-8.17, 1.86, 33.67], [-9.99, 0.01, 32.0], [-8.17, 1.87, 30.12], [-9.99, 0.01, 28.25], [-8.17, 1.87, 26.43], [-9.98, 3.71, 24.54], [-8.17, 1.87, 22.71], [-10.12, 0.0, 20.79]], "relaxed_positions_A": [[-8.18, 0.0, 6.65], [-6.82, 1.85, 8.01], [-8.18, 0.0, 9.37], [-6.82, 1.85, 10.74], [-8.18, 0.0, 12.1], [-6.82, 1.85, 13.46], [-8.18, 0.0, 14.81], [-6.8, 1.85, 16.13], [-8.18, 0.0, 17.4], [-6.88, 1.86, 18.85], [-5.45, 0.0, 6.65], [-4.09, 1.85, 8.01], [-5.45, 0.0, 9.37], [-4.09, 1.85, 10.74], [-5.45, 0.0, 12.1], [-4.09, 1.85, 13.46], [-5.41, 0.0, 14.81], [-4.08, 1.86, 16.25], [-5.42, 0.0, 17.54], [-4.16, 1.85, 19.08], [-2.73, 0.0, 6.65], [-1.36, 1.85, 8.01], [-2.73, 0.0, 9.37], [-1.36, 1.85, 10.74], [-2.73, 0.0, 12.1], [-1.36, 1.85, 13.46], [-2.73, 0.0, 14.83], [-1.38, 1.86, 16.25], [-2.73, 0.0, 17.63], [-1.29, 1.86, 19.08], [0.0, 0.0, 6.65], [-9.55, 1.85, 8.01], [0.0, 0.0, 9.37], [-9.55, 1.85, 10.74], [0.0, 0.0, 12.1], [-9.55, 1.85, 13.46], [-0.05, 0.0, 14.81], [-9.56, 1.86, 16.13], [-0.03, 0.0, 17.53], [-9.49, 1.86, 18.84], [-4.54, 1.85, 33.44], [-6.35, -0.0, 31.77], [-4.53, 1.86, 29.89], [-6.35, 0.0, 28.02], [-4.54, 1.86, 26.2], [-6.37, 0.0, 24.35], [-4.5, 1.86, 22.63], [-6.19, 3.71, 20.68], [-0.9, 1.85, 33.44], [-2.72, -0.0, 31.77], [-0.9, 1.86, 29.89], [-2.72, 0.0, 28.02], [-0.9, 1.86, 26.2], [-2.72, 0.0, 24.41], [-0.93, 1.86, 22.63], [-2.72, 0.0, 20.68], [-8.17, 1.85, 33.44], [-9.99, -0.0, 31.77], [-8.17, 1.86, 29.89], [-9.99, 0.0, 28.02], [-8.17, 1.86, 26.2], [-9.97, 3.71, 24.35], [-8.17, 1.86, 22.55], [-10.15, 0.0, 20.68]], "largest_force_eV_per_A": 0.055}, "run_times": ["structure search with the learned potential PET-MAD and D3 (64 atoms): 107 s on 16 vCPUs (AMD EPYC).", "r²SCAN+rVV10 relaxation of a slab in our DFT code, 4 runs (40 to 64 atoms): 60 to 1,251 s each on 16 vCPUs (AMD EPYC, Intel Xeon).", "r²SCAN+rVV10 single point of a slab in our DFT code, 3 runs (40 to 64 atoms): 82 to 440 s each on 16 vCPUs (AMD EPYC, Intel Xeon).", "r²SCAN+rVV10 relaxation of a slab in our DFT code (24 atoms): 109 s on 16 vCPUs (AMD EPYC).", "r²SCAN+rVV10 single point of a slab in our DFT code (24 atoms): 96 s on 16 vCPUs (AMD EPYC).", "r²SCAN+rVV10 single point of a slab in our DFT code (64 atoms): 483 s on 60 vCPUs (Intel Xeon).", "a step, with no result as it stopped with an error, 2 runs: 360 to 479 s each on 16 vCPUs (AMD EPYC, Intel Xeon)."]}